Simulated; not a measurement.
{"what": "The passage of one C atom through monolayer h-BN with no defect.", "series": ["Non-metal atoms through monolayer h-BN with no defect (the atom changes)", "C atoms through openings in monolayer h-BN (the opening changes)", "C atoms through sheets with no defect (the sheet changes)"], "method": "Plane-wave PAW DFT in VASP 6.6.1, with Gaussian smearing of 0.01 eV, and a correction of the energy for the cell's dipole. Structures, and every value that names no other method, are from r²SCAN+rVV10 on Γ alone, at its own lattice constant. Structures, paths and vibrations are on quicker settings (450 eV, coarser grids and softer datasets), and the values under energies are single points at 500 eV. At each minimum and top the next lower total moment was tried too. So was the next higher, if the free guest and the empty sheet have that much, if moments were opposed, or if the gap for turning a spin was under 1.2 eV. Where a low-lying state had two or more unpaired electrons on separate atoms, one start with those opposed was tried as well. The values of HSE06+D3(BJ), rev-vdW-DF2, RPBE+D3(0) are single points at those structures, from r²SCAN+rVV10's lowest spin state and any of another total within 0.4 eV, and not their own minima or saddles. D3 is added by the library dftd3, with no three-body term. The periodic cell is neutral, with one guest, and the sheet free-standing, with no substrate or field. Spin is collinear, with no spin–orbit coupling. Energies are static, with no zero-point or thermal terms, except where they say so.", "search": "The learned potential PET-MAD-S 1.6 proposed the structures: it dropped the atom on up to ten spots of each face (or of one, where they're alike) and put it at 16 random places in the sheet, all within 2.3 Å of the cell's middle, and relaxed 1 way through, of which 1 had its minima relaxed in DFT. The minima and tops given here were then relaxed in r²SCAN+rVV10, with every atom free and the cell fixed, by our own optimiser. A hop's images were roughly relaxed across it, each with a spring to its proposed place, and its saddle was then converged with no spring. A saddle's order was tested only in the guest's own vibrations. The atom was also dropped on any of the usual sites that those lacked in r²SCAN+rVV10 itself, and straight over the potential's best landing if that lay within the sheet and no other drop had reached it. The path is the lowest over all those hops, which may be joined through copies by symmetry. Hops that looked far lower than the highest weren't climbed. No path was tried on which the atom stays behind in place of one of the sheet's, or carries one away, so a lower route may exist.", "lab_check": "This kind missed its only measured barrier: r²SCAN+rVV10 gives 4.2 eV for H through flat graphene, four times the 1.0 eV that one lab infers for it (Sun et al., arXiv:1912.09220), perhaps of another process. H's binding to graphene is within 3% of a value inferred from its lifetime on graphite, and Si's bond in graphene's vacancy within 4% of its imaged length. Six of seven observed sites or moments are right. The exception is H on h-BN, which is seen on B in a thin film, and here rests unbonded. Nothing is checked for the chalcogenides, or for a barrier at a defect.", "known_errors": "The search can miss a lower path or minimum. Two random cases that were searched again, harder and from another seed, gave the same within 1 meV, which is too few to say how often. The cell's size is still untested for atoms. The other functionals are at the main one's lattice constant, so part of their spread is strain. In graphene and h-BN, RPBE gains about 0.8 eV for each Å by which the sheet's bonds lengthen in all, which can be most of a low barrier, and rev-vdW-DF2 a third of that. ", "definitions": "A minimum counts if the guest has pulled none of the sheet's atoms from its place, or else only where no other was found. A landing is the lowest such one that an atom dropped from that side relaxed into, which can lie within the sheet, or any lower one on the paths at over 0.5 Å from the middle on that side, if the way from there has the same top. A barrier is the path's top over that landing, so it leaves out the energy to get away again afterwards. The binding energy is the free atom's and the empty sheet's, less that of the deepest minimum that counts, which needn't lie on the path. A height is over the sheet's middle plane, as that lies about the atom. ", "empty_sheet": {"cell": "B36N36", "lattice_constant_A": 2.498, "faces_are_alike": true, "widest_straight_channel_radius_to_the_nuclei_A": 1.44, "buckling_A": 0.01, "cell_moment_muB": 0, "gap_between_the_cells_levels_at_Γ_eV": {"r²SCAN+rVV10": 5.18, "HSE06+D3(BJ)": 5.65}}, "free_atom_moment_muB": {"r²SCAN+rVV10": 2.0, "HSE06+D3(BJ)": 2.0, "rev-vdW-DF2": 2.0, "RPBE+D3(0)": 2.0}, "outcome": "A trap lies on the path, out of which the atom has to climb about 2.4 eV in r²SCAN+rVV10, more than the barrier from above. In r²SCAN+rVV10 the top lies 0.9 eV over the free atom, so a landed atom leaves the sheet more easily than it passes, unless leaving has as high a barrier, which wasn't calculated. In r²SCAN+rVV10 the cell's moment is 2 μB at the upper landing and 0 at the top, so the barrier assumes that the spin changes freely on the way.", "energies": {"barrier_from_above_eV": {"r²SCAN+rVV10": 1.95, "HSE06+D3(BJ)": 1.95, "rev-vdW-DF2": 1.61, "RPBE+D3(0)": 1.54}, "binding_energy_eV": {"r²SCAN+rVV10": 1.06, "HSE06+D3(BJ)": 1.0, "rev-vdW-DF2": 1.15, "RPBE+D3(0)": 1.03}, "top_over_the_free_atom_eV": {"r²SCAN+rVV10": 0.89, "HSE06+D3(BJ)": 0.95, "rev-vdW-DF2": 0.46, "RPBE+D3(0)": 0.51}}, "agreement": {"barrier_from_above": "The 4 functionals span 0.41 eV (21% of r²SCAN+rVV10's value), and agree on the sign.", "binding_energy": "The 4 functionals span 0.15 eV (14% of r²SCAN+rVV10's value), and agree on the sign.", "top_over_the_free_atom": "The 4 functionals span 0.49 eV (55% of r²SCAN+rVV10's value), and agree on the sign."}, "the_guest's_vibrations_per_cm": {"about": "Harmonic, and negative where imaginary. The sheet is held still, so the top's lowest, which is taken as the one along the path, can be real. Those under about 100, or 200 for H, are within the noise.", "at_the_landing_from_above": [153, 163, 330], "at_the_top": [321, 644, 1122]}, "what_zero_point_energy_would_add_to_the_barrier_eV": 0.07, "landing_from_above": {"height_A": 1.74, "nearest_neighbours_A": {"N": [1.69]}, "moment_in_the_guest's_paw_sphere_muB": 0.84, "guest_bader_charge_e": -0.23, "largest_move_of_a_sheet_atom_A": 0.16, "cell_moment_muB": {"r²SCAN+rVV10": 2.0, "HSE06+D3(BJ)": 2.0, "rev-vdW-DF2": 2.0, "RPBE+D3(0)": 2.0}, "gap_between_the_cells_levels_at_Γ_eV": {"r²SCAN+rVV10": 2.74, "HSE06+D3(BJ)": 3.54}}, "top_of_the_path": {"height_A": -1.15, "nearest_neighbours_A": {"N": [1.32], "B": [1.54, 1.79]}, "moment_in_the_guest's_paw_sphere_muB": 0.06, "guest_bader_charge_e": -0.3, "largest_move_of_a_sheet_atom_A": 1.58, "sheet_bonds_opened": ["B–N from 1.44 to 2.42 Å"], "cell_moment_muB": 0, "gap_between_the_cells_levels_at_Γ_eV": {"r²SCAN+rVV10": 1.41, "HSE06+D3(BJ)": 2.32}, "energy_of_deforming_the_sheet_alone_eV": 7.29}, "lower_minimum_with_an_atom_of_the_sheet_out_of_its_place": {"under_the_deepest_that_counts_on_the_quicker_settings_eV": 0.42, "height_A": -0.46, "from_the_axis_A": 1.57, "nearest_neighbours_A": {"N": [1.35], "B": [1.55, 1.55]}, "sheet_bonds_opened": ["B–N from 1.44 to 2.53 Å", "B–N from 1.44 to 2.53 Å"]}, "path": {"about": "From above to below, in r²SCAN+rVV10 on the quicker settings. Energies count from the landing from above, and the images' include the smearing's entropy. Images are only roughly relaxed, on springs, and can lie a few per cent over a saddle. Of two humps in a hop that mirror each other only one was climbed.", "steps": [{"minimum_eV": 0.0, "height_A": 1.74, "nearest_neighbours_A": {"N": [1.69]}}, {"hop": "climbed", "top_eV": 0.59, "images_height_A": [1.74, 1.45, 1.23, 0.88, 0.63, 0.26, -0.14, -0.46], "images_eV": [0.0, 0.13, 0.32, 0.59, 0.45, 0.07, -0.27, -0.42], "images_cell_moment_muB": [2.0, 2.0, 2.0, 2.0, 2.0, 2.0, 2.0, 2.0]}, {"minimum_eV": -0.42, "height_A": -0.46, "nearest_neighbours_A": {"N": [1.35], "B": [1.55, 1.55]}}, {"hop": "climbed", "top_eV": 1.96, "images_height_A": [-0.46, -0.73, -1.03, -1.15, -1.45, -1.45, -1.74], "images_eV": [-0.42, -0.18, 1.02, 1.96, 0.34, 0.14, 0.0], "images_cell_moment_muB": [2.0, 2.0, 2.0, 0.0, 0.0, 2.0, 2.0]}, {"minimum_eV": 0.0, "height_A": -1.74, "nearest_neighbours_A": {"N": [1.69]}}]}, "structures": {"about": "Cartesian positions in Å, from r²SCAN+rVV10, of the guest and then of 24 of the sheet's atoms about its way.", "cell": [[14.99, 0.0, 0.0], [-7.495, 12.982, 0.0], [0.0, 0.0, 14.0]], "empty": ["B 0.00 1.44 0.00", "N 1.25 0.72 0.00", "B -1.25 3.61 0.00", "N 0.00 2.88 0.00", "B 2.50 -2.88 0.00", "B 1.25 -0.72 0.00", "N 2.50 -1.44 0.00", "B 2.50 1.44 0.00", "B 1.25 3.61 0.00", "N 2.50 2.88 0.00", "N -5.00 -1.44 0.00", "B -5.00 1.44 0.00", "N -3.75 0.72 0.00", "B -2.50 -2.88 0.00", "N -1.25 -3.61 0.00", "B -3.75 -0.72 0.00", "N -2.50 -1.44 0.00", "B -2.50 1.44 0.00", "N -1.25 0.72 0.00", "N -2.50 2.88 0.00", "B 0.00 -2.88 0.00", "N 1.25 -3.61 0.00", "B -1.25 -0.72 0.00", "N 0.00 -1.44 0.00"], "landing_from_above": ["C -1.25 0.68 1.85", "B 0.03 1.46 0.10", "N 1.26 0.72 0.03", "B -1.25 3.61 0.04", "N 0.00 2.89 0.04", "B 2.50 -2.89 -0.01", "B 1.25 -0.72 0.03", "N 2.50 -1.44 0.00", "B 2.50 1.44 0.00", "B 1.25 3.61 0.01", "N 2.50 2.89 0.00", "N -5.00 -1.44 0.00", "B -5.00 1.44 0.01", "N -3.75 0.72 0.03", "B -2.50 -2.89 0.01", "N -1.25 -3.61 0.01", "B -3.75 -0.72 0.03", "N -2.50 -1.45 0.03", "B -2.53 1.46 0.10", "N -1.25 0.72 0.16", "N -2.50 2.89 0.04", "B 0.00 -2.89 0.01", "N 1.25 -3.61 -0.01", "B -1.25 -0.76 0.11", "N 0.00 -1.45 0.03"], "top_of_the_path": ["C -1.65 0.24 -1.71", "B 0.14 1.60 -0.56", "N 1.27 0.74 -0.35", "B -1.25 3.62 -0.19", "N 0.02 2.93 -0.04", "B 2.48 -2.88 -0.08", "B 1.22 -0.72 -0.39", "N 2.47 -1.44 -0.18", "B 2.51 1.44 -0.03", "B 1.26 3.62 0.19", "N 2.50 2.88 0.17", "N -4.99 -1.45 0.04", "B -4.98 1.43 -0.14", "N -3.73 0.71 -0.34", "B -2.52 -2.94 0.05", "N -1.25 -3.63 0.03", "B -3.75 -0.75 -0.21", "N -2.54 -1.54 -0.24", "B -2.58 1.50 -0.85", "N -0.95 1.32 -1.44", "N -2.51 2.91 -0.47", "B -0.01 -2.91 -0.16", "N 1.24 -3.62 -0.05", "B -1.35 -0.98 -0.80", "N -0.03 -1.49 -0.50"]}, "run_times": ["r²SCAN+rVV10 relaxations of the perfect sheet's unit in VASP, at eight lattice constants (2 atoms): 412 s on 8 vCPUs (AMD EPYC).", "r²SCAN+rVV10 relaxation in VASP, with any trials of other spin states, 10 runs (72 to 73 atoms): 275 to 13,153 s each on 16 vCPUs (AMD EPYC, Intel Xeon).", "a search for resting places and paths, by the learned potential PET-MAD-S 1.6 (73 atoms): 659 s on 8 vCPUs (Intel Xeon).", "r²SCAN+rVV10 relaxation of one image across its path, in VASP, 12 runs (73 atoms): 828 to 5,912 s each on 16 vCPUs (AMD EPYC, Intel Xeon).", "r²SCAN+rVV10 search for the lowest crossing of two spin states, in VASP (73 atoms): 9,260 s on 16 vCPUs (Intel Xeon).", "r²SCAN+rVV10 search for a saddle in VASP, with the guest's vibrations and any trials of other spin states there, 2 runs (73 atoms): 4,028 to 8,375 s each on 16 vCPUs (AMD EPYC, Intel Xeon).", "single points in VASP, with any trials of other spin states, by r²SCAN+rVV10, rev-vdW-DF2, RPBE+D3(0), 3 runs (72 to 73 atoms): 446 to 2,186 s each on 16 vCPUs (AMD EPYC).", "single points in VASP, with any trials of other spin states, by r²SCAN+rVV10, HSE06+D3(BJ), 3 runs (72 to 73 atoms): 751 to 1,278 s each on 32 vCPUs (AMD EPYC, Intel Xeon).", "single points in VASP, with any trials of other spin states, by r²SCAN+rVV10 (72 atoms): 271 s on 16 vCPUs (AMD EPYC).", "the guest's vibrations by finite differences, in r²SCAN+rVV10, in VASP (73 atoms): 1,225 s on 16 vCPUs (AMD EPYC).", "single points in VASP, with any trials of other spin states, by r²SCAN+rVV10, rev-vdW-DF2, RPBE+D3(0) (1 atoms): 445 s on 8 vCPUs (AMD EPYC).", "single points in VASP, with any trials of other spin states, by r²SCAN+rVV10, HSE06+D3(BJ) (1 atoms): 322 s on 8 vCPUs (AMD EPYC).", "single points in VASP, with any trials of other spin states, by r²SCAN+rVV10 (1 atoms): 150 s on 8 vCPUs (AMD EPYC)."]}